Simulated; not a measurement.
{"formula": "CuAl2O4", "space_group": "Fd-3m", "property": "relaxed structure and ground state", "method": {"name": "PBE+D3", "program": "dft", "in_general": "The crystal is relaxed with density functional theory in a plane-wave PAW code, using PBE+D3, with spin. That is PBE, a GGA functional, with the D3(BJ) correction for dispersion forces. DFT starts from a learned potential's guess (PET-MAD or PET-OMat) where that lies near the starting structure, and from the starting structure too where the guess goes far. A few collinear magnetic orders are tried wherever a moment survives, and the relaxation keeps the starting symmetry unless such an order lowers it. All this is at 0 K, for perfectly ordered crystals, without zero-point energy, spin–orbit coupling or a Hubbard U.", "caveats": ["The ground state's runs didn't search the filling of the open d or f shell, so a state of lower energy, perhaps with a gap, may have been missed.", "It is calculated as a normal spinel, with all the Cu on the tetrahedral sites. Real samples are partly inverted."]}, "values": {"volume_Å3_per_atom": 9.52, "density_g_per_cm3": 4.52, "formation_energy_eV_per_atom": -2.274, "band_gap_eV": 0.0, "magnetic_order": "ferromagnetic", "net_spin_moment_μB_per_formula_unit": 1.0, "largest_atomic_spin_moment_μB": 0.62}, "structure": {"origin_choice": 2, "cell": {"a": 8.107}, "sites": [["Cu", "8a", 0.125, 0.125, 0.125], ["Al", "16d", 0.5, 0.5, 0.5], ["O", "32e", 0.2644, 0.2644, 0.2644]], "relaxed_in": "PBE+D3", "starting_structure": "a calculated one from the Materials Project", "before_relaxation": {"space_group": "Fd-3m", "origin_choice": 2, "cell": {"a": 8.062}, "sites": [["Cu", "8a", 0.125, 0.125, 0.125], ["Al", "16d", 0.5, 0.5, 0.5], ["O", "32e", 0.2645, 0.2645, 0.2645]]}}, "notes_on_the_results": {"notes": ["Relaxed CuAl₂O₄: space group Fd-3m, 14 atoms in the primitive cell, 9.52 Å³ per atom, 4.52 g/cm³", "Neighbours: Cu has 4 O at 1.96 Å [CuO₄ tetrahedron]. Al has 6 O at 1.92 Å [AlO₆ octahedron, angles 83 to 97°]. O has 3 Al at 1.92 Å and 1 Cu at 1.96 Å. The shortest Al–Al distance is 2.87 Å, Cu–Al 3.36 Å and Cu–Cu 3.51 Å.", "Formation energy: −2.274 eV per atom, from fcc Cu (space group Fm-3m), fcc Al (space group Fm-3m) and O₂ molecules.", "Magnetism: ferromagnetic, with a net moment of 1.00 μB per formula unit (μ₀M = 0.175 T). The moments within atomic spheres, whose radii are about 0.4 of each atom's shortest bond and so grow with it, are Cu 0.62, O 0.08 μB.", "This is the lowest state found from 15 collinear starts. On the structure relaxed from parallel spins, rougher runs with fewer k-points give the states these energies in meV per Cu, by the share of Cu–Cu pairs that are opposed: parallel, 0; all at 3.51 Å and all at 6.72 Å, +18.2; 1/4 at 3.51 Å and 7/12 at 6.72 Å, +28; 1/4 at 3.51 Å and 3/4 at 6.72 Å, +33. With the full k-points, and relaxed only where that promised a gain, the best other state lies 21 meV per Cu higher. The list leaves out further states, from +42 up.", "Band gap (PBE+D3): none, so it is a metal. The density of states at the Fermi level, averaged over about 0.1 eV, is 0.72 per eV per atom. Its spin polarisation is 100%, in favour of the minority spin. It is a half-metal: the majority spin has a gap of 3.62 eV, with the Fermi level 0.22 eV above the gap's lower edge."]}, "run_times": {"this_calculation": ["PBE+D3 single point, 18 runs: from 3 s (14 atoms, 5×5×5 k-mesh, light settings) to 27 s (14 atoms, 9×9×9 k-mesh, spin-polarised) on 4 vCPUs, summing to 2.9 min.", "PBE+D3 single point (56 atoms, 32 k-points, spin-polarised, light settings): 9 s on 16 vCPUs (AMD EPYC).", "PBE+D3 relaxation (14 atoms, 7×7×7 k-mesh, spin-polarised, 5 steps): 4 s on 16 vCPUs (AMD EPYC).", "PBE+D3 single point with band energies (14 atoms, 9×9×9 k-mesh, bands at 72 k-points, spin-polarised): 6 s on 16 vCPUs (AMD EPYC).", "PBE+D3 single point with band energies (14 atoms, 9×9×9 k-mesh, bands at 9 k-points, spin-polarised): 18 s on 4 vCPUs (Intel Xeon).", "s-dftd3, D3 dispersion energies at several volumes (14 atoms): 1 s on 4 vCPUs (AMD EPYC).", "Together these used 18 vCPU-minutes."]}}